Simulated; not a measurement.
{"formula": "Co4RhPd", "space_group": "F-43m", "property": "magnetic ground state among collinear orders", "method": {"name": "r²SCAN", "program": "dft", "known_error": "On metals of V to Ni other than oxides and halides in our tests, it told rightly whether a magnet has a net moment or is an antiferromagnet in 82 of 96, made strong magnets' net moments 14% too large on average, and gave moments to 13 of 22 that have no magnetic order. Its competing phases and elements may have used any of our builds. Put on one zero, their energies agreed within 0.13 meV per atom in nine of ten, but about one magnetic run in fifty ended in another state."}, "notes": ["The moments are spins alone, and a site's is that within a sphere whose radius is about 0.4 of its atom's shortest bond.", "Moments that are too large can reverse the polarisation's sign, as they do in iron.", "r²SCAN puts the magnetic metals Cr, Fe and Co too low in energy beside many of their compounds, so one that has been made can seem unstable, most of all where that element is among its competing phases.", "In our tests r²SCAN made most magnetic metals' net moments too large, a few by over half. A weak moment can be several times too large, and even a large one may not be real."], "caution": "Some of these results are doubtful; see the notes after them.", "structure": {"cell": {"a": 6.642}, "sites": [["Co", "16e", 0.6253, 0.6253, 0.6253], ["Rh", "4a", 0, 0, 0], ["Pd", "4c", 0.25, 0.25, 0.25]], "relaxed_in": "r²SCAN", "starting_structure": "a calculated one from the Alexandria database"}, "values": {"magnetic_order": "ferromagnetic", "kind_of_order_is_decided_in_this_method": true, "net_moment_μB_per_formula_unit": 9.07, "magnetisation_T": 1.44, "site_moments_μB": {"Co": 2.09, "Rh": 0.93, "Pd": 0.3}, "spin_polarisation_at_fermi_level_percent": -73, "list_of_orders": [{"order": "parallel spins", "energy_meV_per_magnetic_atom": 0}, {"order": "spins opposed in 1/4 of the Co–Co pairs at 2.35 Å (0.1 μB on Rh)", "energy_meV_per_magnetic_atom": 209}, {"order": "spins opposed in 1/4 of the Co–Co pairs at 2.35 Å and 1/4 of the Co–Rh pairs at 2.75 Å (0.5 μB on Rh)", "energy_meV_per_magnetic_atom": 212}]}, "ground_state": {"method": "r²SCAN", "program": "dft", "energy_above_hull_meV_per_atom": 13}, "notes_on_the_results": {"notes": ["By their coarse meshes of k-points, the list's energies can be several meV off.", "The polarisation is averaged over about 0.1 eV, and is negative since it favours the minority spin.", "This is the lowest state found from 11 collinear starts. The list's distances and energies, per Co, are from rougher runs with fewer k-points, on the structure relaxed from parallel spins. With the two compared states relaxed and with the full k-points, the best other state lies 189 meV per Co higher. The list leaves out further states, from +273 up.", "The ground state leaves out spin–orbit coupling, which is strong on Rh, and can change or remove the moments, and with them the order and any gap."]}}